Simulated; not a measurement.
{"material": "amorphous P₁₀As₅Te₅₀S₃₅", "nominal_atomic_percent": {"As": 5.0, "P": 10.0, "S": 35.0, "Te": 50.0}, "how_its_cells_were_made": "A learned potential (a NEP) cooled 6 melts of about 100 atoms (starting temperature 1200 K) at 0.7 K/ps, under 0.3 GPa, and another, PET-MAD, annealed them. VASP, in r²SCAN+rVV10 without spin, then relaxed each glass's atoms and volume at 0 K. The melts were cooled under a load, which was chosen to bring six trial glasses near their measured densities. So fast a quench leaves more disorder than a real glass has, and the composition may really crystallise or unmix.", "cell": "Number 2 of 6. One cell's values scatter about the glass's.", "atoms_in_the_cell": {"As": 5, "P": 11, "S": 35, "Te": 50}, "structure": {"method": "A learned potential's quench, last relaxed in r²SCAN+rVV10 by our DFT code.", "cubic_cell_side_angstrom": 14.669, "positions_angstrom": {"As": [[0.58, 3.11, 9.78], [14.64, 9.12, 4.39], [8.96, 10.3, 4.95], [0.02, 10.83, 12.01], [1.18, 2.39, 13.04]], "P": [[2.62, 8.22, 2.38], [8.8, 8.68, 2.06], [4.72, 1.95, 10.59], [11.37, 12.64, 5.44], [2.09, 10.29, 1.81], [13.72, 5.08, 12.85], [8.35, 9.06, 14.49], [11.5, 8.79, 0.37], [12.36, 5.63, 14.57], [12.16, 0.2, 3.0], [0.18, 0.91, 1.26]], "S": [[6.68, 8.2, 14.02], [10.08, 8.22, 13.56], [10.74, 7.84, 2.13], [6.71, 10.46, 5.19], [0.68, 0.36, 13.92], [8.86, 10.65, 2.7], [13.16, 7.63, 14.58], [13.58, 3.0, 12.89], [3.63, 11.33, 1.22], [8.45, 11.08, 14.25], [0.9, 5.72, 13.49], [12.0, 10.87, 6.09], [13.41, 1.38, 4.03], [3.3, 7.3, 0.79], [1.31, 1.33, 11.04], [0.66, 7.57, 2.88], [0.59, 9.97, 0.35], [0.55, 11.79, 14.02], [11.88, 10.67, 0.47], [9.27, 12.56, 5.11], [13.15, 5.96, 11.19], [12.83, 0.09, 1.02], [1.24, 8.65, 6.23], [14.11, 12.77, 11.03], [12.34, 12.81, 3.54], [11.62, 14.26, 6.55], [2.24, 3.04, 8.28], [7.52, 7.52, 2.98], [13.25, 4.57, 1.44], [3.77, 8.5, 3.99], [6.79, 2.36, 10.36], [11.31, 0.06, 12.34], [1.07, 10.99, 3.54], [1.23, 13.96, 2.1], [10.23, 0.74, 3.09]], "Te": [[9.25, 10.7, 10.78], [3.67, 13.34, 12.18], [8.02, 1.47, 14.48], [10.49, 8.38, 9.79], [10.42, 3.08, 6.04], [4.72, 5.79, 3.78], [13.13, 11.79, 9.04], [0.31, 12.55, 7.02], [6.01, 11.85, 13.54], [5.82, 4.29, 0.22], [1.05, 4.82, 1.22], [1.22, 14.67, 4.57], [8.6, 6.47, 10.65], [11.31, 2.98, 10.03], [9.78, 14.08, 14.09], [6.89, 14.38, 3.0], [5.8, 14.31, 5.6], [5.6, 5.43, 8.02], [13.23, 5.38, 5.1], [13.83, 5.58, 7.73], [6.46, 10.47, 7.6], [2.41, 10.69, 10.86], [4.35, 14.39, 1.92], [4.57, 1.36, 13.03], [13.64, 1.65, 8.27], [4.13, 7.76, 8.11], [8.8, 4.89, 4.58], [10.18, 0.42, 10.2], [6.5, 2.18, 7.91], [3.07, 4.86, 5.76], [6.02, 3.23, 3.41], [3.58, 12.87, 4.69], [9.66, 3.06, 1.49], [5.4, 5.66, 12.39], [5.44, 8.77, 10.35], [3.1, 11.75, 7.33], [5.34, 13.31, 9.96], [8.45, 5.34, 0.18], [8.77, 11.92, 8.36], [0.84, 3.9, 4.29], [3.44, 8.42, 12.2], [3.63, 2.44, 2.26], [1.54, 0.47, 7.71], [7.49, 13.51, 11.83], [3.72, 4.31, 10.6], [14.16, 8.34, 7.85], [9.67, 4.7, 8.37], [7.88, 6.56, 6.63], [9.58, 4.47, 12.36], [8.76, 0.89, 7.01]]}}, "density": {"method": "The volume that VASP's r²SCAN+rVV10 gave after the learned potential's quench.", "known_error": "It was about 4% under the measured density in 32 chalcogenide glasses and films.", "g_per_cm3": 4.32}, "thermal_conductivity": {"method": "Calculated by the harmonic theory of Allen and Feldman, in r²SCAN+rVV10 without spin, by our plane-wave PAW DFT code. That relaxed the cell's atoms again at its volume, to 0.003 eV/Å, and found its force constants by perturbation theory, at 300 eV and Γ. They were interpolated to 4×4×4 wavevectors, with the long-ranged forces of the Born charges. A mode's diffusivity sums its couplings to the others by the heat flux, and we gave that sum's delta function a Gaussian's standard deviation of 0.4 meV, which is four spacings of the lower half of the modes. The modes have Bose–Einstein statistics, and the structure is frozen at every temperature. Anharmonicity, the long free paths of sound waves, any electrons' heat and a film's interfaces are left out.", "known_error": "It usually reads low, and it failed its check on changes. For about 35 chalcogenide glasses and films at room temperature, it gave a median of about 0.75 of the measured value, and 0.6 to 1.15 for eight in ten. Most bulk selenides read about 0.7, as did Ge₂Sb₂Te₅, the best-measured film, while one laboratory's films and two Te-rich glasses mostly read high. It followed the changes among bulk Ge–Ga–Se glasses, but among like tellurides it did worse than assuming none. Other temperatures are unchecked, and many such glasses soften or crystallise below 600 K.", "at_300_k_w_per_m_k": 0.14, "along_x_y_and_z_at_300_k_w_per_m_k": [0.119, 0.142, 0.16], "by_temperature_w_per_m_k": {"100 K": 0.129, "150 K": 0.135, "200 K": 0.138, "250 K": 0.139, "300 K": 0.14, "400 K": 0.141, "500 K": 0.142, "600 K": 0.142}}, "dielectric_response": {"method": "Perturbation theory in r²SCAN+rVV10 by our DFT code, on one shifted k-point, with the ions' part from the harmonic modes at Γ. One soft mode can dominate that part in a cell.", "known_error": "These weren't checked against measurements, and defect levels in a quenched cell's gap can inflate them. In 99 chalcogenide cells the electronic constant was a median 6% above that of a method in VASP, and the static one 9%. In this cell, the program warned that the k-points may be too few for this response.", "electronic_dielectric_constant": 11.5, "static_dielectric_constant": 27.7, "mean_born_charges_e": {"As": 2.21, "P": 2.49, "S": -1.64, "Te": 0.38}}, "run_times": ["r²SCAN+rVV10 relaxation, perturbation theory with a field and Allen–Feldman sums in our DFT code (101 atoms): 978 s on 16 vCPUs (AMD EPYC)."]}